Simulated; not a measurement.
{"formula": "CePt2Al2", "space_group": "P4/nmm", "property": "orbital make-up of the electronic states", "method": {"name": "r²SCAN, with Löwdin's projections of the states", "program": "our DFT code", "known_error": "In our tests on 61 crystals, our DFT code and VASP agreed within 0.05 eV on a centre and 1 point on a share nine times in ten, but another choice of orbitals often changes a share by 10 to 60% of itself, and typically moves a centre by 0.1 eV, or by 0.3 for an early metal's d and 0.7 for a metal's p."}, "notes": ["Our DFT code projects the states on free atoms' orbitals, made orthogonal by Löwdin's method, and our own script averages over energy, so counts and shares are approximate.", "A shell's centre is the mean energy of the middle 80% of its filled states, over all its element's atoms, and its marks are the means around their 10% and 90% points. Its count includes its share of the bonds, so a formally empty shell has one too.", "Energies are from the Fermi level, and states are counted down to −12 eV, or −17 for Ce 5d and Al 3p. A shell may have gaps between its marks, so its centre is a mean and needn't be a level. Weight in a distant band can pull a mark far out, and the centre too.", "Densities of states are of both spins, and are converged to about 5%, except beside narrow peaks and in dips. Those at the Fermi level are averaged over about 0.1 eV, so beside a steep edge they take in its tail.", "The rest of the states lies in shells that aren't named, such as most elements' outer s, or in no orbital, as between the atoms. Most metals' empty p shells aren't projected on, so their neighbours' counts and shares take in part of that weight.", "The d shell of Ce is wide enough to take in part of the neighbours' states, so its weight in the filled states and at the Fermi level can be too high.", "These states are calculated without spin–orbit coupling, which would split Ce 4f and Pt 5d.", "The remaining notes are on the crystal's structure and ground state.", "r²SCAN leaves the 4f electron of trivalent Ce at the Fermi level, which can make an insulator a metal. A partly filled 4f shell has several states in r²SCAN, and a calculation can end in one that is up to 0.1 eV per atom above the lowest.", "r²SCAN can give a metal moments that are too large, or that the real one lacks, and can choose the wrong order."], "values": {"filled_shells": {"Ce 5d": {"electrons_per_atom": 2.1, "centre_eV": -2.61, "lower_mark_eV": -6.4, "upper_mark_eV": -0.2}, "Ce 4f": {"electrons_per_atom": 1.1, "centre_eV": -0.36, "lower_mark_eV": -2.0, "upper_mark_eV": -0.1}, "Pt 5d": {"electrons_per_atom": 9.0, "centre_eV": -3.86, "lower_mark_eV": -5.4, "upper_mark_eV": -2.4}, "Al 3p": {"electrons_per_atom": 2.1, "centre_eV": -3.25, "lower_mark_eV": -6.6, "upper_mark_eV": -0.3}}, "states_at_the_fermi_level_per_eV_per_atom": 0.78, "mean_states_per_eV_per_atom_in_ranges_from_the_fermi_level": {"−1.5 to 0 eV": 0.6, "−0.3 to 0 eV": 1.14, "0 to 0.3 eV": 0.64, "0 to 1.5 eV": 1.35}, "shares_at_the_fermi_level_percent": {"Al 3p": 28, "Ce 5d": 22, "Ce 4f": 21, "Pt 5d": 19, "the rest": 10}, "states_at_the_fermi_level_per_eV_per_atom_of_its_element": {"Ce 5d": 0.85, "Ce 4f": 0.81, "Pt 5d": 0.37, "Al 3p": 0.54}}, "structure": {"origin_choice": 2, "cell": {"a": 4.296, "c": 10.31}, "sites": [["Ce", "2c", 0.25, 0.25, 0.251], ["Pt", "2a", 0.75, 0.25, 0], ["Pt", "2c", 0.25, 0.25, 0.6332], ["Al", "2b", 0.75, 0.25, 0.5], ["Al", "2c", 0.25, 0.25, 0.8739]], "relaxed_in": "r²SCAN", "starting_structure": "a calculated one from the Open Quantum Materials Database"}, "ground_state": {"method": "r²SCAN", "program": "our DFT code", "energy_above_hull_meV_per_atom": 0, "magnetic_order": "antiferromagnetic"}, "notes_on_the_results": {"notes": ["Within 1.5 eV of the Fermi level the density of states, per eV and atom and averaged over about 0.1 eV, is highest (4.49) at the upper end of that range. Within 1.5 eV of the Fermi level it is lowest (0.21) at −1.45 eV."]}, "run_times": {"this_property": ["Our DFT code, r²SCAN single point with density of states (20 atoms, 128 k-points, 840-point k-mesh for the density of states, spin-polarised): 2.9 min on 16 vCPUs (Intel Xeon)."]}}